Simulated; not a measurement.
{"material": "amorphous Si₇₁Al₂₉ oxynitride with 65% N", "family": "silicate glasses and oxynitrides", "design": {"base": "Si", "second": "Al", "second_percent": 29, "third": null, "third_percent": 0, "fourth": null, "fourth_percent": 0, "nitrogen": 65}, "nominal_atomic_percent": {"Al": 12.08, "N": 37.92, "O": 20.42, "Si": 29.58}, "method": "One cell of this glass, which learned potentials quenched from the melt and DFT then relaxed. One cell's values scatter about the glass's. Springs kept the hot anions from pairing. So fast a quench leaves more disorder than a real glass has, and the composition may really crystallise or unmix. VASP then calculated the cells in r²SCAN+rVV10 at one k-point, without spin. A cell counts as relaxed if no force is over 0.15 eV/Å. A learned potential proposes how the ions follow a strain or a field, and directions in which it slides are pinned. That can leave one cell's modulus a fifth too high. The moduli are Voigt's averages, an upper bound. Neighbours are counted within 1.32 times the cation's usual distance to its three nearest anions, and their means are over the cations. The mean bond length averages each kind of bond's median. The formation energy is from the elements' crystals and molecules, whose runs had their own cutoff and k-meshes, with no correction. The electrons' responses are plain r²SCAN's. The spectrum is of independent electrons on a finer mesh, with the empty bands raised by HSE06's shift. Tauc's line is fitted where α is 30,000 to 200,000 per cm, and no gap is given where it ends well below the cells' lowest transitions. The index is at 633 nm, from ε∞ in a finite field, with that spectrum's dispersion.", "check_against_measurements": {"summary": "Against measurements on dense films and bulk glasses of oxides and oxynitrides, this method's mean error, and its root-mean-square error in a change, were: density 1% low and 5% (45 cases); Young's modulus 18% low and 21% (29 cases); index 1% high and 3% (34 cases); dielectric constant κ 3% low and 37% (76 cases); Tauc gap 13% low and 23% (31 cases, and 1 with no value). Over amorphous materials of all sorts, they were 1% high and 2% for 50 bond lengths, and 1% high and 13% for 53 coordination numbers. No formation energy or thermal conductivity was compared.", "properties": {"density": {"bar": "met", "least_change_taken_as_resolved": "12%"}, "Young's modulus": {"bar": "missed, with an error in a change of 21% (23% among films), against a bar of 11% and 64% for predicting no change", "least_change_taken_as_resolved": "26%"}, "refractive index": {"bar": "missed, with an error in a change of 4.1% among films, against a bar of 3.5% and 19% for predicting no change", "least_change_taken_as_resolved": "7%"}, "dielectric constant κ": {"bar": "missed, with an error in a change of 37% (45% among films), against a bar of 15% and 90% for predicting no change", "least_change_taken_as_resolved": "57%"}, "Tauc gap": {"bar": "missed, with an error in a change of 23%, against a bar of 9% and 39% for predicting no change", "least_change_taken_as_resolved": "26%"}, "mean bond length": {"bar": "missed, with an error in a change of 2.7% among films, against a bar of 2% and 22% for predicting no change", "least_change_taken_as_resolved": "4%"}, "mean coordination number": {"bar": "missed, with an error in a change of 13% (15% among films), against a bar of 10% and 69% for predicting no change", "least_change_taken_as_resolved": "17%"}}}, "atoms_in_the_cell": {"Al": 12, "N": 38, "O": 21, "Si": 30}, "density_g_per_cm3": 2.97, "youngs_modulus_gpa": 187.643, "mean_coordination": 4.143, "mean_bond_length_angstrom": 1.763, "formation_energy_ev_per_atom": -1.733, "bulk_modulus_gpa": 128.702, "shear_modulus_gpa": 74.639, "failures": [], "structure_from_the_learned_potential": {"cubic_cell_side_angstrom": 10.464, "positions_angstrom": {"Al": [[7.855, 0.137, 6.585], [2.736, 3.028, 7.415], [7.805, 4.191, 8.824], [6.922, 2.209, 4.084], [9.793, 3.128, 3.301], [5.003, 3.038, 2.104], [1.17, 5.079, 6.375], [3.613, 7.74, 9.52], [9.436, 6.273, 7.177], [10.139, 1.342, 8.429], [8.537, 6.389, 10.223], [4.983, 2.911, 9.512]], "N": [[8.489, 2.897, 4.561], [0.06, 1.324, 3.573], [7.855, 2.837, 9.997], [9.55, 7.994, 8.001], [1.473, 5.22, 0.104], [5.882, 4.569, 8.948], [6.802, 2.606, 2.085], [1.48, 7.88, 1.761], [4.914, 6.967, 0.244], [9.224, 9.244, 2.56], [4.894, 5.245, 6.393], [3.123, 3.106, 9.424], [1.696, 7.857, 9.436], [4.795, 1.23, 1.556], [0.17, 6.693, 5.682], [2.503, 6.395, 6.401], [4.219, 10.425, 6.833], [1.719, 0.691, 5.34], [4.587, 2.831, 7.055], [7.433, 3.673, 7.079], [7.456, 0.428, 3.24], [6.792, 9.24, 7.231], [0.383, 2.593, 9.664], [5.784, 1.372, 8.821], [4.448, 7.797, 7.917], [6.303, 9.252, 1.7], [7.692, 6.725, 6.642], [0.547, 4.443, 3.898], [4.54, 4.281, 0.725], [9.419, 5.206, 9.016], [2.608, 10.269, 2.704], [7.331, 5.245, 0.693], [4.198, 7.935, 2.808], [9.952, 2.064, 6.705], [9.223, 10.332, 5.307], [7.012, 8.035, 4.046], [2.076, 1.328, 7.901], [1.565, 9.046, 6.984]], "O": [[3.912, 9.267, 0.474], [8.367, 0.78, 8.273], [2.475, 2.498, 3.319], [4.753, 8.264, 5.429], [9.967, 6.764, 3.029], [7.443, 0.462, 0.346], [3.378, 4.915, 3.895], [6.519, 1.22, 5.971], [2.158, 3.642, 5.771], [8.423, 5.573, 4.368], [7.392, 7.355, 9.325], [1.958, 8.286, 4.397], [1.38, 4.353, 7.98], [2.323, 0.879, 0.293], [5.364, 3.391, 4.077], [9.313, 3.647, 1.743], [9.802, 4.608, 6.403], [5.786, 6.057, 4.235], [3.489, 5.719, 8.902], [9.926, 7.254, 0.566], [0.225, 10.247, 9.042]], "Si": [[2.116, 3.886, 4.14], [5.783, 4.079, 7.276], [5.738, 5.463, 0.051], [4.775, 4.8, 4.741], [5.126, 8.945, 6.904], [7.42, 6.64, 5.009], [1.931, 1.85, 9.535], [9.178, 0.169, 3.619], [1.834, 0.984, 3.665], [8.825, 3.281, 6.163], [5.022, 8.268, 1.287], [7.354, 1.326, 9.455], [3.878, 6.316, 7.327], [6.512, 0.75, 1.659], [7.852, 3.566, 1.08], [0.014, 1.032, 5.492], [7.479, 9.127, 2.859], [1.576, 7.709, 5.881], [0.561, 8.791, 8.426], [3.076, 4.654, 10.146], [10.061, 5.832, 4.308], [10.248, 7.977, 2.086], [7.792, 7.985, 7.869], [5.304, 7.715, 4.053], [5.281, 1.293, 7.159], [0.414, 4.289, 9.363], [2.463, 0.069, 6.808], [1.169, 6.956, 0.273], [3.444, 0.243, 1.234], [2.565, 8.529, 2.935]]}}, "structure_relaxed_by_dft": {"cubic_cell_side_angstrom": 10.439, "positions_angstrom": {"Al": [[7.843, 0.142, 6.554], [2.726, 3.022, 7.393], [7.788, 4.173, 8.8], [6.897, 2.189, 4.09], [9.77, 3.126, 3.295], [4.997, 3.027, 2.097], [1.167, 5.076, 6.366], [3.597, 7.72, 9.497], [9.407, 6.259, 7.169], [10.105, 1.338, 8.418], [8.507, 6.374, 10.208], [4.971, 2.888, 9.506]], "N": [[8.47, 2.888, 4.546], [0.061, 1.325, 3.55], [7.862, 2.822, 9.97], [9.521, 7.982, 7.998], [1.47, 5.207, 0.109], [5.883, 4.542, 8.94], [6.796, 2.593, 2.081], [1.473, 7.853, 1.766], [4.895, 6.943, 0.243], [9.204, 9.24, 2.53], [4.89, 5.243, 6.378], [3.119, 3.103, 9.392], [1.686, 7.833, 9.418], [4.787, 1.228, 1.543], [0.158, 6.691, 5.689], [2.499, 6.387, 6.383], [4.211, 10.403, 6.795], [1.725, 0.69, 5.319], [4.567, 2.828, 7.019], [7.415, 3.657, 7.062], [7.43, 0.426, 3.236], [6.777, 9.229, 7.207], [0.384, 2.59, 9.632], [5.779, 1.371, 8.793], [4.444, 7.79, 7.906], [6.278, 9.233, 1.694], [7.667, 6.715, 6.629], [0.549, 4.442, 3.876], [4.525, 4.269, 0.732], [9.394, 5.2, 8.992], [2.608, 10.243, 2.698], [7.317, 5.23, 0.702], [4.18, 7.902, 2.798], [9.939, 2.058, 6.696], [9.205, 10.303, 5.288], [6.996, 7.999, 4.02], [2.072, 1.319, 7.882], [1.549, 9.034, 6.974]], "O": [[3.893, 9.245, 0.474], [8.349, 0.773, 8.239], [2.479, 2.492, 3.311], [4.745, 8.228, 5.416], [9.918, 6.778, 3.063], [7.445, 0.455, 0.349], [3.367, 4.917, 3.882], [6.504, 1.222, 5.928], [2.154, 3.635, 5.755], [8.393, 5.536, 4.36], [7.36, 7.33, 9.308], [1.939, 8.277, 4.39], [1.376, 4.351, 7.963], [2.315, 0.888, 0.296], [5.345, 3.368, 4.066], [9.308, 3.642, 1.732], [9.779, 4.599, 6.373], [5.77, 6.026, 4.208], [3.496, 5.709, 8.882], [9.895, 7.218, 0.579], [0.224, 10.23, 9.038]], "Si": [[2.11, 3.882, 4.127], [5.766, 4.068, 7.262], [5.724, 5.445, 0.052], [4.759, 4.782, 4.731], [5.115, 8.93, 6.883], [7.408, 6.622, 4.996], [1.928, 1.849, 9.508], [9.153, 0.174, 3.603], [1.826, 0.982, 3.65], [8.804, 3.263, 6.146], [5.004, 8.242, 1.28], [7.344, 1.313, 9.431], [3.877, 6.314, 7.304], [6.501, 0.748, 1.656], [7.844, 3.553, 1.077], [0.02, 1.023, 5.485], [7.461, 9.104, 2.843], [1.569, 7.701, 5.874], [0.554, 8.773, 8.42], [3.072, 4.647, 10.124], [10.029, 5.813, 4.318], [10.224, 7.963, 2.094], [7.765, 7.973, 7.854], [5.29, 7.685, 4.036], [5.269, 1.294, 7.129], [0.409, 4.28, 9.344], [2.459, 0.07, 6.787], [1.161, 6.936, 0.283], [3.434, 0.246, 1.234], [2.56, 8.508, 2.933]]}}, "run_times": ["melt and quench on the learned potential PET-MAD-S 1.6 (with VASP's single points, to correct its pressure), 6 runs (98 to 103 atoms): 4,408 to 7,972 s each on 4 vCPUs (AMD EPYC, Intel Xeon).", "r²SCAN+rVV10 relaxation in VASP, 6 runs (98 to 103 atoms): 160 to 471 s each on 16 vCPUs (AMD EPYC, Intel Xeon).", "r²SCAN response to a field in VASP, 4 runs (98 to 103 atoms): 482 to 956 s each on 16 vCPUs (AMD EPYC, Intel Xeon).", "r²SCAN+rVV10 force constants in VASP, 4 runs (98 to 103 atoms): 422 to 662 s each on 16 vCPUs (AMD EPYC, Intel Xeon).", "r²SCAN+rVV10 elastic constants in VASP, 6 runs (98 to 103 atoms): 529 to 853 s each on 16 vCPUs (AMD EPYC, Intel Xeon).", "HSE06 levels in VASP, 4 runs (98 to 103 atoms): 84 to 250 s each on 16 vCPUs (AMD EPYC, Intel Xeon).", "r²SCAN optical spectrum in VASP, 4 runs (98 to 103 atoms): 417 to 597 s each on 16 vCPUs (AMD EPYC, Intel Xeon)."]}